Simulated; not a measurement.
{"formula": "Sc2GaAl2", "space_group": "P4/mbm", "property": "optical response and colour of a metal", "method": {"name": "r²SCAN", "program": "dft", "known_error": "In our tests on 21 metals, its reflectance near 633 nm missed the measured one by 4 percentage points in the median, but by 19 to 28 in copper, TiN and AuAl₂, and in an earlier test by 38 in VN."}, "notes": ["The spectrum is that of independent particles, without local fields or spin–orbit coupling. The free electrons' damping isn't calculated, but taken as 0.1 eV. The transitions between bands are smeared by 0.1 eV, and their lifetimes, which would smooth peaks and dips, are left out.", "A reflectance is a flat surface's at normal incidence, and the colour is that of its mirror reflection in daylight. They and ε are means over polarisations. The film is free-standing and has that mean ε, and the sunlight is AM1.5G. The sphere is far smaller than the wavelength, and a value for a range is a mean over photon energy.", "The lowest plasmon is taken as the first energy at which ε₁ rises through zero with an ε₂ under 2, or under 5 if that zero is sharp. The strongest peak of energy loss can lie far higher. Over 8 eV ε₁ often grazes zero, so the plasmon can be many eV wide, and another zero could have counted. Its energy hasn't been tested against measurement."], "structure": {"cell": {"a": 6.641, "c": 4.338}, "sites": [["Sc", "4g", 0.1662, 0.6662, 0], ["Ga", "2b", 0, 0, 0.5], ["Al", "4h", 0.3643, 0.8643, 0.5]], "relaxed_in": "r²SCAN", "starting_structure": "a calculated one from the Alexandria database"}, "values": {"unscreened_plasma_energy_of_free_electrons_eV": 3.5, "polarisation_of_plasmon_and_onset": "none, as they are those of the mean ε", "lowest_plasmon_eV": 14.46, "interband_onset_eV": null, "reflectance_percent": {"450 nm": 55, "550 nm": 54, "633 nm": 56, "650 nm": 57}, "permittivity_at_633_nm": {"ε1": -0.8, "ε2": 24}, "interband_ε2": {"0.5 eV": 39, "0.75 eV": 42, "1 eV": 39, "1.25 eV": 35, "1.5 eV": 21, "2 eV": 23, "3 eV": 12, "5 eV": 9.5}, "plasmonic_quality_−ε1/ε2_at_633_nm": 0.03, "colour_CIELAB": {"L*": 79, "a*": 0, "b*": 0, "C*": 0}, "sunlight_absorbed_by_an_opaque_piece_percent": 43, "daylight_through_a_10_nm_film_percent": 20, "width_of_hyperbolic_range_eV": 0.0, "absorption_of_a_small_sphere_in_water_um2_per_um3": {"400 to 700 nm": 14, "700 to 1350 nm": 5.0}, "mean_interband_ε2_from_800_to_2500_nm": 36}, "ground_state": {"method": "r²SCAN", "program": "dft", "energy_above_hull_meV_per_atom": 109, "magnetic_order": "none"}, "notes_on_the_results": {"notes": ["The mean ε₁ first rises through zero at 0.52 eV, but with an ε₂ of 48 that is too damped to count as a plasmon. The lowest zero that is sharp, or has little loss, is the plasmon at 14.46 eV.", "Up to 8 eV, the mean ε₂ of the transitions between bands has local peaks of 45 at 0.6 eV and 27 at 1.8 eV. It is already over 1 at 0.3 eV, the lowest energy that is looked at, so no onset is given. A clear window, in which it stays under 1 just above the plasmon, is looked for only where the plasmon lies under 5 eV.", "At 633 nm, by axis, ε is −1.3 + 30i across c and 0.14 + 13i along c. Depending on the polarisation, it reflects 61% across c and 46% along c, a contrast of 15 points.", "The absorption of a small sphere of it in water has no strong, clear peak between 0.5 and 5 eV, but rises to 56 μm² per μm³ by 5 eV. The sphere's plasmon needs ε₁ near −3.5 and a small ε₂.", "From 1.95 eV to 3.93 eV, ε₁ is negative for one polarisation and positive for another, and that is the widest of several such stretches. But to count as hyperbolic it has to be larger in size than ε₂ in both, and no such range is 0.05 eV wide. Within that stretch it comes nearest at 3.04 eV, where ε is −6.0 + 12i across c and 6.1 + 12i along c.", "The remaining notes are on the crystal's structure and ground state.", "Another structure of this formula, one from Alexandria in space group Amm2, lies 71 meV per atom below the crystal."]}, "run_times": {"this_property": ["r²SCAN single point with independent-particle optics (10 atoms, 300 k-points, 150-point k-mesh for the optics, 119 bands, k·p interpolation between the k-points): 38 s on 4 vCPUs (Intel Xeon)."]}}